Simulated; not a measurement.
{"formula": "SnN2I2", "space_group": "C2/m", "property": "band gap", "method": {"name": "HSE06, without phonons or spin–orbit coupling, but for the values that name the coupling", "program": "dft", "known_error": "In our tests on 150 semiconductors to which it gave 1 to 4 eV, HSE06 missed the measured gap by 0.3 eV on average, and was up to about 1 eV too narrow in ionic ones."}, "notes": ["HSE06's band edges were sought on its k-mesh, at points where the ground state's bands lie at or near their edges, and where its own levels pointed to a narrower gap. So a place that symmetry doesn't fix is usually taken from those bands, and is only rough.", "The change that spin–orbit coupling makes to the gap is from HSE06 made self-consistent with it.", "In our tests on 16 gaps under 4 eV, HSE06 with the coupling was 0.2 eV narrower than measured on average, and it can be 1 eV narrower in an ionic crystal.", "Coordinates of k are in the reciprocal axes of the conventional cell."], "caution": "The crystal's structure or ground state is in some doubt; see the notes after the results.", "structure": {"cell": {"a": 7.693, "b": 4.467, "c": 9.96, "beta": 90.77}, "sites": [["Sn", "2a", 0, 0, 0], ["N", "4i", 0.07, 0, 0.5106], ["I", "4i", 0.3373, 0, 0.1881]], "relaxed_in": "r²SCAN+rVV10", "starting_structure": "a calculated one from the Alexandria database"}, "values": {"band_gap_eV": 2.71, "gap_type": "indirect", "valence_top_at": "near k = (0, 0.2, 0)", "conduction_bottom_at": "zone-boundary point k = (0, 0, 0.5)", "least_direct_gap_eV": 2.99, "least_direct_gap_at": "zone-boundary point k = (0, 0, 0.5)", "band_gap_with_spin_orbit_eV": 2.52, "least_direct_gap_with_spin_orbit_eV": 2.75}, "ground_state": {"method": "r²SCAN+rVV10", "program": "dft", "energy_above_hull_meV_per_atom": 16, "band_gap_eV": 2.34, "band_gap_with_spin_orbit_eV": 2.17, "magnetic_order": "none"}, "notes_on_the_results": {"notes": ["The remaining notes are on the crystal's structure and ground state.", "The crystal's relaxation moved far from the starting structure."]}, "run_times": {"this_property": ["HSE06 single point with band energies, 2 runs (5 atoms): 12 s (50 k-points, bands at 3 k-points) and 16 s (30 k-points, bands at 2 k-points) on 16 vCPUs (Intel Xeon).", "HSE06+SOC single point with band energies (5 atoms, 30 k-points, bands at 2 k-points): 56 s on 16 vCPUs (Intel Xeon).", "Together these used 22 vCPU-minutes."]}}